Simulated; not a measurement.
{"film": "amorphous In–Ge oxide (In:Ge = 5:1)", "defect": "an oxygen vacancy", "series": "Oxygen vacancies in amorphous In–Ge oxide (In:Ge = 5:1), from site to site", "method": "Plane-wave PAW DFT in our DFT code, at the one k-point (¼, ¼, ¼) and at the film's own fixed lattice. r²SCAN found the structures, with the middle of a smooth cutoff at 330 eV in the searches and then at 540 eV. HSE06, DD-PBE0 and HISS are single points at those structures, at 510 eV. DD-PBE0 has 1/ε∞ = 0.26 of exact exchange, by the film's calculated ε∞, and HISS is a double range-separated hybrid. An even number of electrons was relaxed without spin, and then tested for a lower magnetic state in r²SCAN, but in the hybrids only at saddles with a narrow gap. \"HSE06, relaxed\" is no single point, but has each structure converged again in HSE06. At each charge DFT relaxed starting structures about the site, and for a full shell that stayed there a learned potential proposed more. The lowest form at the site was taken, which needn't be the lowest in the cell. Where hops were searched, it then settled, step by step, into any lower minimum that it reaches with its electrons kept, either over less than 0.2 eV or, if that minimum is no hop away, by a way no higher than its lowest hop. Values are for the settled form unless they say otherwise. A vacancy lies at that O site of the perfect film which is left over when all O are matched to those by the least movement, so it can move while trapped electrons stay on some of the same metals. An ionised one often settles at another site, and its main level then includes that move. Annealing, which wasn't done, would let an ionised one find lower sites and the glass close up further about it, and so raise its levels. Where no other start held two electrons, some moved metals or an O by 1 to 3 Å to make room for them, and how fast such a form arises is unknown. A formation energy has the Fermi level at the conduction edge, counts O from ½O₂ and H from ½H₂ at rest, and has Kumagai and Oba's correction for a charge's images. A level (q/q′) is the Fermi level at which those charges tie. Levels are counted from the same method's conduction edge in the perfect cell, with its atoms at rest, so a negative one is in the gap and a positive one in the band. That edge is at Γ, from a 2×2×2 mesh. Electrons that spread over more than a quarter of the atoms are the band's, and give no value. Atoms' shares and charges, lengths and harmonic wavenumbers are r²SCAN's. A free energy adds the ideal gas and three modes for each atom that comes or goes, and no other change in the film's vibrations or edges. To see whether the glass itself had relaxed, each full shell's form was undone, with any missing O put back in the best of up to 25 holes. A form one hop away wasn't, and may include such a gain. It's the end of one of the lowest few hops, and others may end lower. A metal counts as bonded to O and to H within 2.65 and 2.45 Å for In and 2.35 and 2.1 Å for Ge. A bond to O is broken or made if it passes that by 0.15 Å on both sides. Coordinates are in Å from the O, the vacant site, the H or the middle of two H.", "film's_making": "The film is modelled by 6 cubic and periodic cells of 155 atoms, with no surface and no hydrogen of their own. They're fully oxidised (In at +3, Ge at +4), so no cation dopes them, and they have no carriers. A learned potential cooled each from a melt, at 30 K/ps from 1,900 to 700 K, at no pressure. Its cations began mixed at random, and cells so small can't show whether they would separate. 1 more of this film's cells was dropped for beginning to crystallise. r²SCAN relaxed the cells to zero pressure, though a cube keeps a shear stress, mostly of 1 to 2 GPa, and aged them: it put a vacancy (neutral, and +2) or a proton at each O, or a hydride beside each metal atom, relaxed, undid that and relaxed again, and kept forms that were over 0.04 eV lower with no O–O or metal–metal bond. A wider search can still find lower ones. A sputtered or ALD film isn't made so, and its structure may differ.", "known_errors": "A random sample of defects was repeated, across some tens of amorphous oxides of In or Sn with various other cations. At the same structures, 34 r²SCAN levels differed in VASP by 0.03 eV, and 70 formation energies by 0.05 (root mean squares; 2 and 4% of the gap). From each method's conduction edge, 136 levels lay on average 0.53 eV higher in r²SCAN than in the RPA with G₀W₀'s edge, and 0.38 higher in HSE06 (20 and 14% of G₀W₀'s gap). DD-PBE0's and HISS's differed from the RPA's by 2 and 4% of it (root mean squares), though their gaps are 19 and 23% wider. None of those was a one-electron level, or that of a hydroxyl's own search. The following tests are of the same methods in amorphous In–Ga–Zn oxides, and not in this film. At 34 sites r²SCAN's search was repeated with twice the effort and another seed. Of their 60 forms, 49 kept their energy within 0.05 eV. Seven came out lower, by up to 0.4 eV (about 30% of r²SCAN's gap), and four higher, by up to 0.75. Forms in five compositions were relaxed again in cells eight times as large, in r²SCAN at the lower cutoff and with no new search. Some bare vacancies then gave their electrons to the band, and fell by 0.4 to 1.5 eV (30% of r²SCAN's gap or more), so the small cell can hold forms that a film wouldn't. They were all three neutral ones whose filled level lay within 0.3 eV of the conduction edge, three of 13 from there to 0.7, and seven of nine at +1 within 0.6, but none of 13 deeper forms. With electrons kept at the defect, 39 levels moved by 0.05 eV (root mean square; 4% of that gap), and 81 formation energies by 0.06, but 20 others, in which more than five atoms move over 0.5 Å, by 0.18 (15%). Where the ionised vacancy barely stays at its site, how far it settles depends on the search. ", "lab_check": "Nothing that this method gives for defects in this film has been checked against measurements. Against six measured amorphous oxides with Sn or Mg, HSE06's gaps were on average 31% too narrow, and HISS's and DD-PBE0's 12 and 15% off (root mean squares). What follows is of the same method in oxides of In, Ga and Zn alone. We found no measured thermodynamic level or formation energy of this defect in an amorphous film, so those and their trends with composition are unchecked. In crystalline ZnO, each method makes the vacancy deep, with no stable +1 charge, as is observed. Its filled level's depth there was 32% (1.0 eV) less than its absorption peak's energy in HSE06, which misses our bar of 0.8 eV, and 9 to 11% less in DD-PBE0 and HISS. With no bar set, 53 neutral vacancies' filled levels in amorphous InGaZnO₄ were compared with the mean optical depths of states in two sorts of transistor, which were put down to vacancies only by comparison with DFT. On average HSE06's were 17 and 31% too shallow, DD-PBE0's 36 and 13% too deep, and HISS's within 15%. HSE06's gap of amorphous InGaZnO₄ is 21% under measured ones, and DD-PBE0's and HISS's are 8 to 9% over.", "cell": {"atoms": "In50 Ge10 O95", "side_Å": 12.77, "film's_density_g/cm³": 6.45}, "site": "cell 5, site 82 (In4), an O that was chosen at random, apart from its cell's others", "that_O_in_the_perfect_film": {"its_metals_(and_how_many_O_each_has)": "In at 2.09 Å (6 O), In at 2.16 Å (6 O), In at 2.19 Å (5 O), In at 2.39 Å (6 O)", "Bader_charge_e": -1.28, "electron's_potential_energy_over_the_mean_at_O_eV": 0.15, "atoms_within_3.5_Å_xyz": "O 0.00 0.00 0.00; In 1.88 -0.56 -0.72; In -1.30 -0.17 -1.72; In -0.11 1.98 0.93; In -0.68 -0.93 2.09; O -2.51 -0.84 1.08; O 0.57 -1.11 -2.58; O -0.15 0.96 2.70; O -2.00 2.12 0.13; O 2.53 -0.53 1.46; O 1.52 -2.58 -0.04; O -0.67 1.75 -2.39; O 1.24 2.95 -0.29; O -1.75 -2.38 -1.48; O -0.90 -2.98 1.59"}, "cell's_gap_eV": {"r²SCAN": 1.22, "HSE06": 2.17, "DD-PBE0": 2.96, "HISS": 3.09, "HSE06, relaxed": 2.23}, "calculated_static_permittivity_in_the_correction": 15.0, "charges": [{"charge": "+2", "starting_structures": "29, of which 4 went to another place or bonding", "has_settled_at_another_O_site": {"its_metals_(and_how_many_O_each_has)": "In at 2.08 Å (5 O), In at 2.09 Å (6 O), In at 2.10 Å (6 O)", "Bader_charge_e": -1.28, "electron's_potential_energy_over_the_mean_at_O_eV": 0.83}, "from_the_chosen_site_Å": 2.86, "film's_change": {"furthest_move": "O by 2.94 Å", "move_over_0.5_Å": "6 O and 5 In", "bonds_broken": "7 In–O", "bonds_made": "11 In–O"}, "atoms_within_3.5_Å_xyz": "In -0.58 1.74 0.06; O -0.75 0.47 -1.79; In -0.48 -1.84 -0.98; O 1.41 1.48 1.12; O 1.38 -1.87 0.25; O -2.08 -1.60 0.27; In 2.60 -0.23 0.84; O 2.56 0.80 -1.19; O -2.15 1.44 1.38; In 1.16 0.60 -2.84; O 0.55 2.96 -1.16; O 0.74 -1.65 -2.70; O 0.21 0.54 3.31; In -3.45 0.01 0.48", "formation_energy_eV": {"r²SCAN": 1.62, "HSE06": 1.86, "DD-PBE0": 2.57, "HISS": 3.06, "HSE06, relaxed": 1.93}, "of_which_the_images'_correction_in_r²SCAN_eV": 0.32, "formation_energy_at_the_chosen_site,_before_it_settles_eV": {"r²SCAN": 2.72, "HSE06": 2.83, "DD-PBE0": 3.54, "HISS": 4.02, "HSE06, relaxed": 2.84}}, {"charge": "+1", "starting_structures": "4, of which 4 gave electrons to the conduction band", "no_form": "r²SCAN found none here, and the hybrids weren't tried."}, {"charge": "0", "starting_structures": "35, of which 9 gave electrons to the conduction band", "trapped_electrons": {"of_the_highest_filled_level": "In with 5 O has 20% (and gains 0.65 e), In with 4 O has 7% (and gains 0.22 e)", "closest_of_those_metals": "In–In at 3.28 Å, against 3.62 in the perfect film"}, "film's_change": {"furthest_move": "O by 0.61 Å", "move_over_0.5_Å": "1 O"}, "atoms_within_3.5_Å_xyz": "In 1.73 -0.40 -0.63; In 0.03 1.95 0.92; In -1.38 -0.18 -1.74; O -2.02 -0.76 0.74; In -0.64 -1.08 2.30; O -0.13 0.87 2.64; O -1.85 2.11 0.07; O 0.49 -1.07 -2.55; O 1.36 -2.49 0.06; O 2.50 -0.57 1.57; O -0.69 1.71 -2.44; O 1.28 3.01 -0.33; O -1.77 -2.43 -1.53", "trapped_electrons'_Kohn–Sham_level_eV": {"r²SCAN": -0.06, "HSE06": -0.39, "DD-PBE0": -1.05, "HISS": -0.68, "HSE06, relaxed": -0.65}, "formation_energy_eV": {"r²SCAN": 3.59, "HSE06": 3.4, "DD-PBE0": 3.47, "HISS": 4.01, "HSE06, relaxed": 3.35}}], "level_(+2/0)_from_the_conduction_edge_eV": {"r²SCAN": 0.99, "HSE06": 0.77, "DD-PBE0": 0.45, "HISS": 0.48, "HSE06, relaxed": 0.71}, "stable_charge_at_the_conduction_edge,_before_any_hop": {"r²SCAN": "+2", "HSE06": "+2", "DD-PBE0": "+2", "HISS": "+2", "HSE06, relaxed": "+2"}, "those_methods_agree_on_it": true, "levels_with_every_charge_at_the_chosen_site_eV": {"(+2/0)": {"r²SCAN": 0.44, "HSE06": 0.29, "DD-PBE0": -0.03, "HISS": 0.0, "HSE06, relaxed": 0.25}}, "notes": ["At charge +2, the film doesn't go back once the defect is undone, but in r²SCAN stays 0.34 eV over where it began.", "At charge 0, in r²SCAN, the highest filled level lies over the conduction edge or within 0.3 eV of it, so in a larger cell the band may take its electrons.", "At charge 0, r²SCAN's search found a way under 0.2 eV high on which it gives electrons to the conduction band."], "note_on_the_runs": "A run of rough relaxations has up to four, with the time of all and the steps of the longest.", "run_times": ["rough r²SCAN relaxations of a search, in our DFT code, 51 runs (154 to 155 atoms): 59 to 1,847 s each on 4 vCPUs (AMD EPYC, AMD EPYC 9755, Intel Xeon).", "relaxations with a learned potential, and not DFT, 2 runs (154 atoms): 4 to 5 s each on one shared H100.", "r²SCAN relaxation and single point, in our DFT code, 5 runs (154 to 155 atoms): 191 to 247 s each on 8 vCPUs (AMD EPYC 9755, Intel Xeon).", "single points in HSE06, DD-PBE0, HISS, with the search for lower states, in our DFT code, 4 runs (154 to 155 atoms): 37 to 51 s each on one H100.", "HSE06 relaxation and single point, in our DFT code, 4 runs (154 to 155 atoms): 20 to 31 s each on one H100.", "the molecule O₂ in each method, in our DFT code (2 atoms): 46 s on one H200.", "r²SCAN force constants by finite differences, in our DFT code (155 atoms): 215 s on 8 vCPUs (AMD EPYC 9755).", "single points in r²SCAN, HSE06, DD-PBE0, HISS, with the search for lower states, in our DFT code (155 atoms): 113 s on one H100.", "single points in HSE06, with the search for lower states, in our DFT code (155 atoms): 34 s on one H100."]}